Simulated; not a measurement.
{"conductor": "Ir (fcc)", "boundary": "Σ9 (111)/(-1-15)[1-10] asymmetric tilt boundary", "disorientation_deg": 38.9, "series": ["The resistance of grain boundaries in Ir (fcc): the misorientation of the (114) twin, on other planes through [1-10]", "The resistance of the Σ9 (111)/(-1-15)[1-10] asymmetric tilt boundary in cubic conductors"], "method": "Landauer transmission at zero bias between two semi-infinite perfect crystals, from plane-wave PAW DFT in our DFT code, in r²SCAN, PBEsol, LAK (the meta-GGA of Lebeda, Aschebrock and Kümmel) and PBEsol+SOC (with spin–orbit coupling), all on one structure. The junction's potential comes from a slab of 66 atoms, with about 15 Å or more of each crystal, k-points that span 38 Å or more, a Gaussian smearing of 0.1 eV and no search for lower electronic states. The program then solved that slab again with Fermi–Dirac occupations at 300 K, on k-points that it chose for an error of 1% in the resistance (406 inequivalent ones in r²SCAN, where the table of runs counts the first run's). Each crystal's potential comes from a bulk run of its own. The plane waves fade out smoothly around 570 eV in r²SCAN, 330 eV in PBEsol, 570 eV in LAK and 330 eV in PBEsol+SOC. The conductance per area, G, is averaged over the electrons' energies at 300 K, with the atoms at rest, and is summed over 551 inequivalent k-points in r²SCAN, which the program refined. With G₁ and G₂ the perfect crystals' ballistic conductances, the specific resistance is 1/G − (1/G₁ + 1/G₂)/2, a formula that takes the arriving electrons' directions to be randomised. 1 fΩ m² is 10⁻¹⁵ Ω m².", "structure_found_by": "The clean boundary is flat, ordered and at 0 K. 1,241 trials on interatomic potentials, ranked by the learned potential PET-MAD, proposed its forms. r²SCAN relaxed the best in a periodic bicrystal, whose boundaries are about 14 Å apart, and this is the lowest that ended soundly, or the simplest that ties with it. It was then set between two perfect crystals at r²SCAN's lattice, which were held at the offset of that bicrystal's grains, and r²SCAN relaxed the 19 Å between them again, in a slab with about 7 Å or more of each.", "tests": "On 15 ordered grain boundaries in 11 conductors, 25 Å of each crystal in the slab changed the resistance by at most 0.5%. Relaxing a region about 10 Å thicker around each of those boundaries changed its resistance by at most 2%. As a second code, SIESTA with TBtrans repeated 200 of our smaller ordered boundaries in PBEsol, on the same structures and by the same formula. Of those, 95 had a guest, and 183 were drawn at random. It gave no result on 2 more. Our DFT code's whole resistance differed from SIESTA's by a median 1.3%, and by at most 20%.", "lab_check": "This method missed its lab check. As a share of what measured polycrystals show for each boundary crossed, which is itself uncertain by up to twofold, the median resistance of clean coincidence boundaries was about 90% in Al, 20% in Cu and 20% in Ni. Against less certain measurements it was about 50% in Au and 80% in Mo. Aluminium's coherent twin resisted 9 times as much as in its one measurement, in each of two programs. Earlier studies by this method missed too, as real boundaries in bulk metals resisted more than the calculated ones.", "results": {"r²SCAN": {"specific_resistance_fOhm_m2": 0.516, "conductance_per_fOhm_m2": 0.9744, "perfect_crystal's_ballistic_conductance_per_fOhm_m2": {"lower grain": 1.89, "upper grain": 2.04}, "percent_of_channels_reflected": {"lower grain": 48.4, "upper grain": 52.2}, "percent_that_must_reflect_for_want_of_a_channel_at_the_same_wavevector_of_this_cell": {"lower grain": 6.0, "upper grain": 13.0}, "program's_estimate_of_the_k_sum's_error_in_the_conductance_percent": 0.7}, "PBEsol": {"specific_resistance_fOhm_m2": 0.508, "conductance_per_fOhm_m2": 0.9875, "perfect_crystal's_ballistic_conductance_per_fOhm_m2": {"lower grain": 1.91, "upper grain": 2.06}, "percent_of_channels_reflected": {"lower grain": 48.3, "upper grain": 52.0}, "percent_that_must_reflect_for_want_of_a_channel_at_the_same_wavevector_of_this_cell": {"lower grain": 7.0, "upper grain": 13.0}, "program's_estimate_of_the_k_sum's_error_in_the_conductance_percent": 0.7}, "LAK": {"specific_resistance_fOhm_m2": 0.536, "conductance_per_fOhm_m2": 0.9475, "perfect_crystal's_ballistic_conductance_per_fOhm_m2": {"lower grain": 1.85, "upper grain": 2.0}, "percent_of_channels_reflected": {"lower grain": 48.9, "upper grain": 52.7}, "percent_that_must_reflect_for_want_of_a_channel_at_the_same_wavevector_of_this_cell": {"lower grain": 6.0, "upper grain": 13.0}, "program's_estimate_of_the_k_sum's_error_in_the_conductance_percent": 0.7}, "PBEsol+SOC": {"specific_resistance_fOhm_m2": 0.539, "conductance_per_fOhm_m2": 0.9324, "perfect_crystal's_ballistic_conductance_per_fOhm_m2": {"lower grain": 1.81, "upper grain": 1.94}, "percent_of_channels_reflected": {"lower grain": 48.6, "upper grain": 51.9}, "percent_that_must_reflect_for_want_of_a_channel_at_the_same_wavevector_of_this_cell": {"lower grain": 6.0, "upper grain": 13.0}, "program's_estimate_of_the_k_sum's_error_in_the_conductance_percent": 0.7}}, "range_across_methods_as_percent_of_their_mean": 6.0, "resistivity_that_one_such_boundary_across_a_line_every_10_nm_would_add_uOhm_cm": {"r²SCAN": 5.16, "PBEsol": 5.08, "LAK": 5.36, "PBEsol+SOC": 5.39}, "copper_calculated_likewise": {"boundary": "Σ9 (111)/(-1-15)[1-10] asymmetric tilt boundary", "specific_resistance_fOhm_m2": {"r²SCAN": 0.143, "PBEsol": 0.144, "LAK": 0.146}, "this_boundary's_over_that": {"r²SCAN": 3.6, "PBEsol": 3.5, "LAK": 3.7}}, "the_boundary": {"about": "In r²SCAN, for the clean boundary in the periodic bicrystal. A bond joins atoms within 3.28 Å. An atom is disturbed if its neighbours lie, as a root mean square, over a tenth of the shortest bond from their places in either grain.", "lattice_constants_A": [3.845, 3.845, 3.845], "energy_J_m2": 1.493, "excess_volume_A3_per_A2": 0.27, "repeat's_area_A2": 19.2, "the_boundary's_plane_is": "no mirror or glide plane", "disturbed_atoms_per_nm2": 31.2, "net_bonds_missing_per_nm2": 20.8, "shortest_distances_A": {"bicrystal": {"Ir–Ir": 2.53}, "bulk": {"Ir–Ir": 2.72}}}, "its_electrons": {"method": "r²SCAN", "percent_reflected_at_0.15_eV_below_the_Fermi_level_at_it_and_0.15_eV_above": [50, 50, 50], "least_and_most_Bader_charge_e": {"between_the_crystals": {"Ir": [-0.04, 0.04]}, "in_the_lower_crystal": {"Ir": -0.01}}}, "structure": {"repeat_in_the_plane_A": [[2.7188, 0.0, 0.0], [1.3594, 7.0637, 0.0]], "lower_crystal": {"fills_the_heights_below_A": 4.513, "vectors_A": [[1.3594, -2.3546, 0.0], [2.7188, 0.0, 0.0], [1.3594, -0.7849, 2.2199]], "atoms_A": [["Ir", 3.399, 4.317, 7.843]]}, "atoms_between_A": [["Ir", 2.039, 5.102, 5.622], ["Ir", 0.68, 2.745, 5.622], ["Ir", 2.039, 0.394, 5.637], ["Ir", 3.399, 4.323, 7.835], ["Ir", 2.039, 6.663, 7.851], ["Ir", 2.039, 1.966, 7.861], ["Ir", 2.039, 3.541, 10.05], ["Ir", 0.68, 1.171, 10.057], ["Ir", 3.399, 5.87, 10.097], ["Ir", 0.68, 2.796, 12.221], ["Ir", 2.039, 0.354, 12.237], ["Ir", 2.039, 5.072, 12.389], ["Ir", 0.68, 1.315, 14.274], ["Ir", 3.399, 4.09, 14.636], ["Ir", 3.399, 6.589, 15.536], ["Ir", 2.039, 2.255, 16.304], ["Ir", 2.039, 4.794, 16.966], ["Ir", 0.68, 0.367, 17.732], ["Ir", 0.68, 2.994, 18.518], ["Ir", 3.399, 5.591, 19.197], ["Ir", 2.039, 1.139, 19.941], ["Ir", 2.039, 3.769, 20.71], ["Ir", 2.039, 6.378, 21.429], ["Ir", 0.68, 1.931, 22.172], ["Ir", 3.399, 4.553, 22.919]], "upper_crystal": {"fills_the_heights_above_A": 23.285, "vectors_A": [[2.7188, 0.0, 0.0], [1.3594, 7.0637, 0.0], [0.0, 2.6162, 0.74]], "atoms_A": [["Ir", 2.039, 1.15, 19.955]]}}, "run_times": ["r²SCAN relaxation between two leads, in our DFT code (43 atoms): 106 s on 16 vCPUs (AMD EPYC).", "r²SCAN transmission in our DFT code (66 atoms): 17,818 s on 32 vCPUs (AMD EPYC).", "PBEsol transmission in our DFT code (66 atoms): 4,059 s on 32 vCPUs (AMD EPYC).", "LAK transmission in our DFT code (66 atoms): 17,987 s on 32 vCPUs (AMD EPYC).", "PBEsol+SOC transmission in our DFT code (66 atoms): 1,815 s on one H200."]}